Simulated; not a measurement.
{"formula": "Ba2Ca(VO)2(PO4)4", "space_group": "Pc", "property": "orbital make-up of the electronic states", "method": {"name": "r²SCAN, with Löwdin's projections of the states", "program": "our DFT code", "known_error": "In our tests on 61 crystals, our DFT code and VASP agreed within 0.05 eV on a centre and 1 point on a share nine times in ten, but another choice of orbitals often changes a share by 10 to 60% of itself, and typically moves a centre by 0.1 eV, or by 0.3 for an early metal's d and 0.7 for a metal's p."}, "notes": ["Our DFT code projects the states on free atoms' orbitals, made orthogonal by Löwdin's method, and our own script averages over energy, so counts and shares are approximate.", "A shell's centre is the mean energy of the middle 80% of its filled states, over all its element's atoms, and its marks are the means around their 10% and 90% points. Its count includes its share of the bonds, so a formally empty shell has one too.", "What a shell has below the lowest energy that is counted, as in the 2s bands of N, O and F, is left out, so its count can be short.", "Energies are from the valence-band top, and states are counted down to −12 eV, or −17 for Ba 5p. A shell may have gaps between its marks, so its centre is a mean and needn't be a level. Weight in a distant band can pull a mark far out, and the centre too.", "The shares of the highest filled and the lowest empty state are means over any states that are degenerate with them. Those within 0.3 eV can differ, since a flatter band nearby can outweigh that state.", "The rest of the states lies in shells that aren't named, such as most elements' outer s, or in no orbital, as between the atoms. Most metals' empty p shells aren't projected on, so their neighbours' counts and shares take in part of that weight.", "The empty d shells of Ba and Ca are projected on for the shares, and not for the counts.", "The d shells of Ba and Ca are wide enough to take in part of the neighbours' states, so their weight in the filled states can be too high.", "These states are calculated without spin–orbit coupling, which would split Ba 5p.", "The remaining notes are on the crystal's structure and ground state.", "In our tests on thirteen oxides of pentavalent V, the gap in r²SCAN was from 13% narrower than the measured one to 30% wider, and more often wider."], "values": {"filled_shells": {"Ba 5p": {"electrons_per_atom": 6.0, "centre_eV": -10.09, "lower_mark_eV": -10.3, "upper_mark_eV": -8.8}, "V 3d": {"electrons_per_atom": 2.9, "centre_eV": -3.9, "lower_mark_eV": -6.6, "upper_mark_eV": -1.9}, "P 3p": {"electrons_per_atom": 1.0, "centre_eV": -4.81, "lower_mark_eV": -6.5, "upper_mark_eV": -2.1}, "O 2p": {"electrons_per_atom": 5.0, "centre_eV": -2.72, "lower_mark_eV": -6.0, "upper_mark_eV": -0.5}}, "shares_within_0.3_eV_of_the_valence_band_top_percent": {"O 2p": 96, "V 3d": 1, "the rest": 2}, "shares_within_0.3_eV_of_the_conduction_band_bottom_percent": {"V 3d": 75, "O 2p": 21, "P 3p": 1, "the rest": 2}, "shares_of_the_highest_filled_state_percent": {"O 2p": 97, "Ba 5d": 1, "P 3p": 1, "the rest": 1}, "shares_of_the_lowest_empty_state_percent": {"V 3d": 78, "O 2p": 18, "Ca 3d": 1, "P 3p": 1, "the rest": 2}}, "structure": {"cell": {"a": 7.269, "b": 7.04, "c": 14.426, "beta": 103.04}, "sites": [["Ba", "2a", 0, 0.0145, 0], ["Ba", "2a", 0.2445, 0.4687, 0.1469], ["Ca", "2a", 0.4561, 0.2752, 0.922], ["V", "2a", 0.4679, 0.2271, 0.4059], ["V", "2a", 0.7904, 0.2692, 0.7437], ["P", "2a", 0.0886, 0.4711, 0.3793], ["P", "2a", 0.1794, 0.0453, 0.769], ["P", "2a", 0.4982, 0.0338, 0.5797], ["P", "2a", 0.7574, 0.467, 0.5759], ["O", "2a", 0.1507, 0.3624, 0.947], ["O", "2a", 0.1622, 0.0976, 0.191], ["O", "2a", 0.2811, 0.0347, 0.3707], ["O", "2a", 0.2874, 0.2262, 0.761], ["O", "2a", 0.2844, 0.4061, 0.3544], ["O", "2a", 0.347, 0.1863, 0.5537], ["O", "2a", 0.4243, 0.1675, 0.0728], ["O", "2a", 0.575, 0.2139, 0.3234], ["O", "2a", 0.5998, 0.4296, 0.4833], ["O", "2a", 0.6065, 0.0472, 0.4931], ["O", "2a", 0.6425, 0.074, 0.6725], ["O", "2a", 0.6496, 0.4535, 0.6602], ["O", "2a", 0.6969, 0.275, 0.8345], ["O", "2a", 0.8383, 0.3411, 0.0647], ["O", "2a", 0.9012, 0.3062, 0.6026], ["O", "2a", 0.9756, 0.4618, 0.7799], ["O", "2a", 0.9784, 0.0934, 0.7861], ["O", "2a", 0.9935, 0.3122, 0.417]], "relaxed_in": "r²SCAN", "starting_structure": "a calculated one from the Materials Project"}, "ground_state": {"method": "r²SCAN", "program": "our DFT code", "energy_above_hull_meV_per_atom": 16, "magnetic_order": "none"}, "notes_on_the_results": {"notes": ["The highest energy at which Ba 5p holds most of the states is −9.86 eV, and the next band begins 1.55 eV above that."]}, "run_times": {"this_property": ["Our DFT code, r²SCAN single point with density of states, 2 runs (54 atoms, 48 k-points, 256-point k-mesh for the density of states): 6.3 to 7.1 min each on 16 vCPUs (AMD EPYC).", "Of these, the runs added for the analysis of the shells (methods run: r²SCAN) used 1.7 vCPU-hours.", "Of these, the runs added for the analysis of the band edges (methods run: r²SCAN) used 1.9 vCPU-hours.", "A calculation may also rest on runs that weren't added for it."]}}